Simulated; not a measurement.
{"formula": "C18H26CuN4O4S2", "space_group": "P-1", "property": "magnetic ground state among collinear orders", "method": {"name": "r²SCAN+rVV10", "program": "dft", "known_error": "On insulators without a U in our tests, it told rightly whether a magnet has a net moment or is an antiferromagnet in 124 of 135, missed measured ordered moments by 0.4 μB on average, and gave an order to 9 of 22 that really have none. Its competing phases and elements may have used any of our builds. Put on one zero, their energies agreed within 0.13 meV per atom in nine of ten, but about one magnetic run in fifty ended in another state."}, "notes": ["The moments are spins alone, and a site's is that within a sphere whose radius is about 0.4 of its atom's shortest bond.", "A label such as N1 counts that element's sites, in the structure's order.", "Without a U, the gap in r²SCAN+rVV10 of a compound with moments on an open d shell can be several times too narrow."], "caution": "Some of these results are doubtful; see the notes after them.", "values": {"magnetic_order": "ferromagnetic", "kind_of_order_is_decided_in_this_method": false, "net_moment_μB_per_formula_unit": 1.0, "magnetisation_T": 0.024, "site_moments_μB": {"N1": 0.03, "N2": 0.05, "Cu": 0.64}, "list_of_orders": [{"order": "spins opposed in none of the Cu–Cu pairs at 5.48 Å, none at 7.68 Å and all at 12.61 Å", "energy_meV_per_magnetic_atom": 0.0}, {"order": "parallel spins", "energy_meV_per_magnetic_atom": 0}, {"order": "spins opposed in none of the Cu–Cu pairs at 5.48 Å, all at 7.68 Å and none at 12.61 Å", "energy_meV_per_magnetic_atom": 0.0}, {"order": "spins opposed in none of the Cu–Cu pairs at 5.48 Å, all at 7.68 Å and all at 12.61 Å", "energy_meV_per_magnetic_atom": 0.0}, {"order": "spins opposed in all of the Cu–Cu pairs at 5.48 Å, none at 7.68 Å and all at 12.61 Å", "energy_meV_per_magnetic_atom": 0.1}]}, "structure": {"cell": {"a": 5.476, "b": 7.681, "c": 12.61, "alpha": 75.69, "beta": 86.37, "gamma": 70.91}, "sites": [["N", "2i", 0.1051, 0.7937, 0.921], ["N", "2i", 0.2547, 0.0944, 0.8984], ["H", "2i", 0.0339, 0.269, 0.0749], ["H", "2i", -0.0179, 0.982, 0.7706], ["H", "2i", 0.0653, 0.2001, 0.5988], ["H", "2i", 0.1662, 0.4979, 0.1614], ["H", "2i", 0.3676, 0.1687, 0.5344], ["H", "2i", 0.2663, 0.6904, 0.9583], ["H", "2i", 0.2401, 0.7742, 0.7605], ["H", "2i", 0.1871, 0.0196, 0.5273], ["H", "2i", 0.3827, 0.2637, 0.3283], ["H", "2i", 0.3337, 0.6256, 0.5036], ["H", "2i", 0.3791, 0.0668, 0.7373], ["H", "2i", 0.4449, 0.6042, 0.3269], ["H", "2i", 0.4566, 0.125, 0.1551], ["Cu", "1a", 0, 0, 0], ["C", "2i", 0.0395, 0.303, 0.4242], ["C", "2i", 0.056, 0.4687, 0.2343], ["C", "2i", 0.1717, 0.1658, 0.5265], ["C", "2i", 0.1768, 0.3381, 0.3283], ["C", "2i", 0.1628, 0.8798, 0.8088], ["C", "2i", 0.2088, 0.4358, 0.7653], ["C", "2i", 0.2246, 0.5997, 0.5773], ["C", "2i", 0.3542, 0.98, 0.8178], ["C", "2i", 0.3491, 0.4699, 0.6712], ["O", "2i", 0.2914, 0.3523, 0.9758], ["O", "2i", 0.361, 0.789, 0.1419], ["S", "2i", 0.3652, 0.2627, 0.8842]], "relaxed_in": "r²SCAN+rVV10", "starting_structure": "a measured one from the Crystallography Open Database"}, "ground_state": {"method": "r²SCAN+rVV10", "program": "dft", "energy_above_hull_meV_per_atom": 198}, "notes_on_the_results": {"notes": ["By their coarse meshes of k-points, the list's energies can be several meV off.", "The lowest orders that were compared lie within 1 meV per magnetic atom of each other, so in this method the crystal would order only below about 10 K, if at all, unless other pairs of spins couple more strongly.", "Its volume ends 8% smaller than in the measured structure from which it began. The calculation leaves out thermal and zero-point expansion.", "The magnetic order is undecided, since the lowest states are too close to rank with confidence. One of them has opposed spins and no net moment, and the values are for another.", "This is the lowest state found from nine collinear starts. The list's distances and energies, per Cu, are from rougher runs with fewer k-points, on the structure relaxed from parallel spins. With the full k-points, and relaxed only where that promised a gain, the best other state lies within 0.1 meV per Cu of it. The list leaves out further states, from +0.1 up."]}}